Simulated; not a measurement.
{"formula": "GaSiAsS", "space_group": "P3m1", "property": "large polarons", "method": {"name": "r²SCAN+rVV10, by Fröhlich's model and Feynman's solution of it, from the band masses, the Born charges and the vibrations at Γ, with the response to a field in r²SCAN", "program": "dft", "known_error": "In our tests on six simple semiconductors and halides, the electrons' coupling lay within 20% of the value that follows from measurements in five (listed by Devreese, arXiv:cond-mat/0004497) and was half of it in CuCl (whose measured phonon we took from memory), and holes, edges of d or f bands and compounds of Pb, Bi or Po weren't tested."}, "notes": ["Spin–orbit coupling is left out. Where an edge is made of the levels of As, other than s levels, it can change that carrier's mass severalfold, and the other values change with the mass.", "Masses are in electron masses, at the polar phonons' energy from each band edge, and α is the Fröhlich coupling. The model leaves out short-range forces, which can trap a carrier whatever its α.", "Here k is in the reciprocal vectors of the cell that is given.", "The remaining notes are on the crystal's structure and ground state.", "The gap in r²SCAN+rVV10 is typically 20 to 30% too narrow, by our tests."], "caution": "Some of these results are doubtful; see the notes after them.", "values": {"electron_frohlich_coupling": 0.294, "electron_polaron_binding_meV": 12, "electron_polaron_mass_m_e": 0.5, "hole_frohlich_coupling": 0.329, "hole_polaron_binding_meV": 13, "hole_polaron_mass_m_e": 0.46, "mean_longitudinal_polar_phonon_meV": 40}, "structure": {"cell": {"a": 3.645, "c": 7.796}, "sites": [["Ga", "1a", 0, 0, 0], ["Si", "1a", 0, 0, 0.306], ["As", "1b", "1/3", "2/3", 0.4453], ["S", "1c", "2/3", "1/3", 0.8679]], "relaxed_in": "r²SCAN+rVV10", "starting_structure": "a calculated one from the Alexandria database"}, "ground_state": {"method": "r²SCAN+rVV10", "program": "dft", "energy_above_hull_meV_per_atom": 82, "magnetic_order": "none"}, "notes_on_the_results": {"notes": ["ε∞ is 7.58 and ε₀ is 9.09, and 1/ε∞ − 1/ε₀, as a mean over directions, is 0.0208. The longitudinal polar modes that screen most lie between 37 and 49 meV.", "Electrons, at L: the conductivity mass is 0.48, and α uses ⟨√m⟩² = 0.57. Summed over the polar modes, α is 0.29, and with a mean phonon of 40 meV the length √(ħ/2mω) is 12.9 Å. The polaron is bound by 11.9 meV, and its mass is 0.50. With the band's anisotropy, the coupling is taken to add to the polaron's mass as α = 0.35 would in a round band. By direction and band, the masses run from about 0.23 to 1.1 or more, so one mass stands for them only roughly. Another valley at a point near k = (0.35, 0, 0.15), 0.08 eV further from the gap, is left out.", "Holes, at A: the conductivity mass is 0.42, and α uses ⟨√m⟩² = 0.66. Summed over the polar modes, α is 0.33, and with a mean phonon of 40 meV the length √(ħ/2mω) is 11.9 Å. The polaron is bound by 13.3 meV, and its mass is 0.46. With the band's anisotropy, the coupling is taken to add to the polaron's mass as α = 0.51 would in a round band. By direction and band, the masses run from about 0.15 to 2.1 or more, so one mass stands for them only roughly.", "With so narrow a calculated gap, ε∞ and a light band's mass can be far off, and the polarons' values with them."]}, "run_times": {"this_property": ["r²SCAN+rVV10 finite-difference Γ-point phonons with their ground state (4 atoms, 243 k-points): 23 s on 16 vCPUs (Intel Xeon).", "r²SCAN DFPT permittivity and Born charges with their ground state (4 atoms, 243 k-points, further k-points of its own for the field's response): 64 s on 4 vCPUs (Intel Xeon).", "r²SCAN+rVV10 single point with band energies, 5 runs (4 atoms, 144 k-points): from 7 s (bands at 5 k-points) to 16 s (bands at 56 k-points) on 4 vCPUs (Intel Xeon), summing to 60 s.", "Together these used 14 vCPU-minutes."]}}